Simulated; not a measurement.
{"formula": "Sr2FeN2", "space_group": "C2/m", "property": "band gap and magnetic moments under pressure", "method": {"name": "r²SCAN, from cells of slightly less and more volume with the shape and atoms relaxed, at 0 K", "program": "dft", "known_error": "In our tests of r²SCAN on nine mostly stiff crystals without moments, the gap's dE/d ln V was on average 1.0 eV from the measured one and its dE/dP 7 meV per GPa, though a soft crystal's error per GPa can be many times that, and those tests say nothing of a magnet's slopes."}, "notes": ["The remaining notes are on the crystal's structure and ground state.", "r²SCAN can choose the wrong magnetic order, or give one to a crystal that really has none.", "r²SCAN puts the magnetic metals Cr, Fe and Co too low in energy beside many of their compounds, so this crystal's energy above the hull may be too high."], "caution": "Some of these results are doubtful; see the notes after them.", "values": {"gap_slope_with_pressure_meV_per_GPa": -6.2, "gap_slope_with_log_volume_eV": 0.34, "least_direct_gap_slope_with_log_volume_eV": 1.2, "log_moment_slope_with_log_volume": 0.36, "hydrostatic_bulk_modulus_GPa": 55.2}, "structure": {"cell": {"a": 11.422, "b": 5.312, "c": 7.218, "beta": 123.26}, "sites": [["Sr", "4i", 0.0478, 0, 0.279], ["Sr", "4i", 0.3189, 0, 0.9066], ["Fe", "4i", 0.3738, 0, 0.3742], ["N", "4i", 0.1924, 0, 0.1182], ["N", "4i", 0.4808, 0, 0.6853]], "relaxed_in": "r²SCAN", "starting_structure": "a calculated one from the Alexandria database"}, "ground_state": {"method": "r²SCAN", "program": "dft", "energy_above_hull_meV_per_atom": 14, "band_gap_eV": 0.73, "magnetic_order": "antiferromagnetic"}, "notes_on_the_results": {"notes": ["With 2% less and more volume (steps of 0.02 in ln V), and the shape and atoms relaxed, in the same magnetic order, the pressure changes by +1.19 and −1.02 GPa, which is a bulk modulus of 55.2 GPa. Each 1% of volume changes a by 0.48%, b by 0.10% and c by 0.68%, and the angles too.", "The r²SCAN gap changes by −4 meV when squeezed and by +10 meV when stretched, so dE/d ln V is 0.34 eV and dE/dP is −6.2 meV per GPa. The two sides differ, so that slope is rough.", "The least direct gap changes by −25 meV when squeezed and by +23 meV when stretched, so its dE/d ln V is 1.20 eV and its dE/dP is −21.7 meV per GPa.", "The integral of the spin density's size, which is 0.70 μB per atom, changes by −0.75% when squeezed and by +0.70% when stretched, so d ln m/d ln V is 0.36.", "A slope of under 1 eV in the volume is within the method's error, so even its sign is unsure.", "The remaining notes are on the crystal's structure and ground state.", "Without a U, the gap in r²SCAN of a compound with moments on an open d shell can be several times too narrow."]}, "run_times": {"this_property": ["r²SCAN relaxation in a fixed cell, 9 runs (20 atoms, 120 k-points, spin-polarised): from 24 s (1 step) to 64 s (5 steps) on 16 vCPUs (AMD EPYC), summing to 6.3 min.", "r²SCAN single point with band energies, 3 runs (20 atoms, 120 k-points, spin-polarised): from 23 s (bands at 28 k-points) to 28 s (bands at 40 k-points) on 16 vCPUs (AMD EPYC), summing to 76 s.", "Together these used 2.0 vCPU-hours."]}}